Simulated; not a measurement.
{"material": "amorphous Ge₃₅S₆₅", "family": "chalcogenide glasses", "design": {"Ge": 35, "As": 0, "Sb": 0, "Si": 0, "Ga": 0, "chalcogens": {"S": 100}}, "nominal_atomic_percent": {"Ge": 35, "S": 65.0}, "method": "A learned potential (a NEP fitted to r²SCAN-D3) cooled 16 melts of about 400 atoms from 1400 K at 0.5 K/ps in LAMMPS. The melts were cooled under 0.1 GPa, which was then released. The densities and neighbours are the potential's, at 300 K, over the 16 that stayed amorphous. The mean coordination counts an atom's neighbours, which lie within 1.18 times the sum of the covalent radii. The neighbours are counted in the same way. The rest are means over small cells, which the potential quenched faster. r²SCAN-D3 in the DFT code relaxed the atoms without spin, in a cell whose volume the potential had set, and HSE06 was run on the result. A gap lies between a cell's highest filled and lowest empty levels at Γ. The gap without tail states leaves about four orbitals per hundred atoms out of each band. The formation energy is from the elements' crystals, with no correction. The quench is many orders of magnitude faster than any real melt's, and the glass has no hydrogen or pores, so a deposited film may be denser or lighter. This composition may crystallise or unmix when it is really melted. In tests r²SCAN-D3 lowered the potential's resting cells by 20 to 75 meV/atom, so the potential's structures are approximate.", "check_against_measurements": {"summary": "This method's density was compared with 44 bulk chalcogenide glasses. It was 5% low on average and 12% low at worst, and a change between any two was off by 4.4% (root mean square). Between like glasses of one series it did no better than keeping the volume of an atom constant. The error follows the composition, for a reason that is unchecked. Ge–As–Se glasses with at most 25% Ge and at least 60% Se were 6 to 10% too light and GeS₂ 12%, while selenides with 33 to 40% Ge were within 2%, glasses with Ga within about 3%, and tellurides 0 to 5% too light. The number density is the same quantity over the known mean mass, so it has the same errors. No deposited film was compared, and nor was any gap, formation energy or coordination number.", "properties": {"density": {"bar": "met", "least_change_taken_as_resolved": "13%"}, "number density": {"bar": "met", "least_change_taken_as_resolved": "13%"}}}, "density_g_per_cm3": {"mean": 2.664, "standard_error": 0.015}, "atoms_per_nm3": {"mean": 34.685, "standard_error": 0.199}, "mean_coordination": {"mean": 2.686, "standard_error": 0.004}, "formation_energy_ev_per_atom": {"mean": -0.274, "standard_error": 0.005}, "r2scan_gap_ev": {"mean": 1.424, "standard_error": 0.128}, "r2scan_gap_without_tail_states_ev": {"mean": 2.239, "standard_error": 0.089}, "hse06_gap_ev": {"mean": 1.951, "standard_error": 0.132}, "hse06_gap_without_tail_states_ev": {"mean": 2.904, "standard_error": 0.095}, "each_glass_density_g_per_cm3": [2.671, 2.665, 2.701, 2.575, 2.746, 2.728, 2.532, 2.665, 2.713, 2.696, 2.635, 2.724, 2.684, 2.572, 2.692, 2.632], "neighbours": {"Ge": {"Ge": {"number": 0.112, "distance_angstrom": 2.636}, "S": {"number": 3.778, "distance_angstrom": 2.255}}, "S": {"Ge": {"number": 2.034, "distance_angstrom": 2.255}, "S": {"number": 0.003, "distance_angstrom": 2.064}}}, "small_cells": {"asked": 6, "relaxed": 6, "with_hse06": 6, "whose_relaxation_ended_early": 0, "with_crystalline_order": 0}, "run_times": ["a learned potential's quench at 0.5 K/ps in LAMMPS, 4 melts to a run, 4 runs (400 atoms): 4,662 to 6,263 s each on 4 vCPUs (AMD EPYC, Intel Xeon).", "a learned potential's quench of 6 small cells in LAMMPS (80 atoms): 320 s on 4 vCPUs (AMD EPYC).", "r²SCAN-D3 relaxation, 6 runs (80 atoms): 56 to 293 s each on 16 vCPUs (AMD EPYC, Intel Xeon).", "r²SCAN-D3 single point, 6 runs (80 atoms): 6 to 23 s each on 16 vCPUs (AMD EPYC, Intel Xeon).", "HSE06 single point, 6 runs (80 atoms): 16 to 24 s each on 16 vCPUs (AMD EPYC, Intel Xeon)."]}